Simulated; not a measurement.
{"formula": "BaZnSnS4", "space_group": "Fdd2", "property": "point defect", "of": {"defect": "La on Ba's site", "site": ["Ba", "8a", 0, 0, 0.0034]}, "method": {"name": "HSE06 supercell at one k-point, with the atoms held where r²SCAN+rVV10 left them after a search in PBEsol, and corrected for its size", "program": "VASP 6.6.1, with our DFT code for the band gap and the permittivities, and pydefect 0.10.1 for the correction"}, "notes": ["Charges from +1 to −3 were calculated, in a supercell of 56 atoms whose images lie 12.4 Å apart. There, at one mean-value k-point, away from Γ, VASP relaxed 22 defect structures with PBEsol, and then, with r²SCAN+rVV10, the best at each charge that the defect held. A relaxation stops, often at its first step in the second functional, once it is predicted to gain under 4 meV more in the first or 8 meV in the second, and that gain is counted. One that runs out of steps may have up to 50 meV left. The size correction (after Kumagai and Oba) uses a static permittivity of 7.5 to 9.1 by axis. Of three sites it is on the one that is lowest at a charge of +1, by 0.00 and 0.03 eV in PBEsol. Its other charges were started only there, and on another site its levels may differ.", "This La has its usual valence at a charge of +1, so at −1 and −3 the last electrons may be trapped on the host's atoms beside it. Only the nearest neighbours are listed, so longer bonds may be left out.", "The remaining notes are on the crystal's structure and ground state.", "The gap in r²SCAN+rVV10 is typically 20 to 30% too narrow, by our tests."], "caution": "Some of these results are doubtful; see the notes after them.", "values": {"host_band_gap_eV": 3.42, "stable_charges": null, "transition_levels": [{"charges": "+1/-1", "above_valence_band_eV": null, "below_conduction_band_eV": null}, {"charges": "-1/-3", "above_valence_band_eV": null, "below_conduction_band_eV": null}]}, "structure": {"cell": {"a": 21.391, "b": 21.868, "c": 12.689}, "sites": [["Ba", "8a", 0, 0, 0.0034], ["Ba", "8a", 0, 0, 0.5], ["Ba", "16b", 0.001, 0.2482, 0.0019], ["Zn", "16b", 0.0723, 0.1253, 0.2143], ["Zn", "16b", 0.1115, 0.1246, 0.7501], ["Sn", "16b", 0.0701, 0.375, 0.2917], ["Sn", "16b", 0.1132, 0.3757, 0.752], ["S", "16b", 0.0277, 0.3759, 0.6327], ["S", "16b", 0.0327, 0.124, 0.8718], ["S", "16b", 0.0457, 0.1261, 0.3886], ["S", "16b", 0.0482, 0.3742, 0.1083], ["S", "16b", 0.1248, 0.4573, 0.3776], ["S", "16b", 0.1263, 0.4569, 0.8791], ["S", "16b", 0.125, 0.0431, 0.1294], ["S", "16b", 0.1245, 0.0432, 0.6266]], "relaxed_in": "r²SCAN+rVV10", "starting_structure": "a measured one from the Crystallography Open Database"}, "ground_state": {"method": "r²SCAN+rVV10", "program": "our DFT code", "energy_above_hull_meV_per_atom": 10, "magnetic_order": "none"}, "notes_on_the_results": {"notes": ["VASP then ran HSE06 on six of the defect's structures and on the perfect cell, with the atoms held. Those are the states that were stable in r²SCAN or might become so, with any other spin that lay lowest in PBEsol but that neither of the two could hold, and the hybrid hasn't tested any other charge. The valence-band top is the perfect cell's highest level, moved by r²SCAN's step from its k-point to the true top, and the gap of 3.4 eV is HSE06's by our DFT code. These values leave out spin–orbit coupling, which narrows the ground state's gap by 0.02 eV.", "The study in r²SCAN has these doubts. At a charge of 0 the electron is loosely trapped. In our tests such ones came out up to 1.1 eV deeper than in HSE06, so that charge's energy and levels aren't settled. At a charge of −3, but for the move of the conduction-band bottom to HSE06's, electrons are bound hardly more deeply than in the perfect crystal, if at all, and may lie on the host. So that charge isn't counted. That charge may be the lowest in mid-gap, so the energy there isn't settled. Whether a charge more negative than −1 is stable isn't known, since that turns on an energy that this method can't give. The hybrid ran only on its structures, so a level beside a charge of −3 isn't settled here either.", "As the Fermi level rises through the gap, the defect's charge seems to go from +1 to −1, then −3. (+1/−1) isn't settled: at a charge of 0, the study in r²SCAN, with self-interaction taken out, traps its electron, and the hybrid binds it less than that study does, and by under 0.6 eV if at all, on a structure from that study. Whatever that state's energy, the charges +1 and −1 cross 2.64 eV above the valence-band top and 0.78 eV below the conduction-band bottom, so the donor level is at least that deep. The charge of −1 may not be stable at all, since the state at a charge of 0 may lie lower. (−1/−3) isn't settled, and came out 3.09 eV above the valence-band top and 0.32 eV below the conduction-band bottom. It takes more than one electron at once (negative U), and there the charge −2 lies 0.12 eV higher.", "Counting from the valence-band top, the study from r²SCAN+rVV10's energies, in the same gap, has (+1/0) at 2.40 eV; (0/−1) at 2.59 eV; (−1/−3) at 2.96 eV. That study's energy at a charge of 0 isn't plain r²SCAN's, whose self-interaction tends to spread a carrier. The trapped electron's energy is taken from its orbital, as calculated in the same structure without that carrier. Not all of that study's levels are settled.", "At a charge of +1, it has 8 S at 3.06 to 3.13 Å, where Ba had 8 S at 3.23 to 3.26 Å. At a charge of −1, it has 8 S at 2.78 to 3.18 Å, where Ba had 8 S at 3.23 to 3.26 Å, and one S atom has moved 1.2 Å off its site. At a charge of −3, it has 8 S at 2.83 to 3.24 Å, where Ba had 8 S at 3.23 to 3.26 Å, and 2 S atoms have moved 0.9 to 1.1 Å off their sites.", "With self-interaction taken out, the study in r²SCAN traps an electron 1.02 eV from the conduction-band bottom, at a charge of 0. Methods can differ by half an eV or more on such a carrier, even on one structure.", "At a charge of −3 at least one starting structure didn't settle, or rearranged the whole cell, and is left out. Where La has a partly filled d or f shell, its levels are less sure, since its structures and spins come from semilocal functionals, and a hybrid too can misplace such a shell.", "These further numbers aren't settled. A state at a charge of 0 isn't counted, since a carrier is bound less than in r²SCAN with its self-interaction taken out. If it is counted, then by HSE06's own states, at +1, 0, −1, −2 and −3, the metastable (+1/0) lies 0.56 eV below the conduction-band bottom.", "HSE06 often makes so wide a gap too narrow, by a few tenths of an eV or, in the widest, by over 2 eV, so levels may lie further from one edge or both than is given, and one just inside the true gap may be missed."], "on_the_method": {"known_error": "Twenty donors' levels were 0.13 eV from measured ones on average, but the eight deeper than 0.1 eV were 0.3 off and the worst 1.2."}}, "run_times": {"this_property": ["Our DFT code, r²SCAN single point, 2 runs (56 atoms): 15 s (2×2×2 k-mesh) and 43 s (3×3×3 k-mesh) on 16 vCPUs (AMD EPYC).", "Our DFT code, r²SCAN single point with band energies, 2 runs (56 atoms, 2×2×2 k-mesh): 27 s (bands at 4 k-points) and 60 s (bands at 35 k-points) on 16 vCPUs (AMD EPYC).", "Our DFT code, HSE06 single point with band energies (56 atoms, 4 k-points, bands at 1 k-point): 11 min on 32 vCPUs (Intel Xeon).", "Our DFT code, r²SCAN single point with band energies (56 atoms, 3×3×3 k-mesh, bands at 4 k-points): 83 s on 16 vCPUs (Intel Xeon).", "Our DFT code, r²SCAN DFPT Γ-point phonons, permittivity and Born charges with their ground state (56 atoms, 16 k-points, further k-points of its own for the field's response): 20 min on 16 vCPUs (Intel Xeon).", "pydefect, finite-size charge corrections, 33 runs: 2 to 3 s each on 4 vCPUs, summing to 74 s.", "Its runs, timed or not, include those on the perfect crystal, and the semilocal search for the defect's structures."]}}